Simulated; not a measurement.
{"formula": "PdRuBr6", "space_group": "C2/m", "property": "magnetic ground state among collinear orders", "method": {"name": "r²SCAN+rVV10", "program": "dft", "known_error": "On insulators without a U in our tests, it told rightly whether a magnet has a net moment or is an antiferromagnet in 124 of 135, missed measured ordered moments by 0.4 μB on average, and gave an order to 9 of 22 that really have none. Its competing phases and elements may have used any of our builds. Put on one zero, their energies agreed within 0.13 meV per atom in nine of ten, but about one magnetic run in fifty ended in another state."}, "notes": ["The moments are spins alone, and a site's is that within a sphere whose radius is about 0.4 of its atom's shortest bond. That holds only a third to three quarters of a 4d or 5d ion's spin.", "A label such as Br1 counts that element's sites, in the structure's order.", "Without a U, the gap in r²SCAN+rVV10 of a compound with moments on an open d shell can be several times too narrow."], "caution": "Some of these results are doubtful; see the notes after them.", "structure": {"cell": {"a": 6.646, "b": 10.744, "c": 6.682, "beta": 114.15}, "sites": [["Pd", "2a", 0, 0, 0], ["Ru", "2d", 0, 0.5, 0.5], ["Br", "4i", 0.2851, 0, 0.7179], ["Br", "8j", 0.2408, 0.1588, 0.2447]], "relaxed_in": "r²SCAN+rVV10", "starting_structure": "a calculated one from the Alexandria database"}, "values": {"magnetic_order": "antiferromagnetic", "kind_of_order_is_decided_in_this_method": true, "net_moment_μB_per_formula_unit": 0.0, "site_moments_μB": {"Ru": [1.24, -1.24], "Br1": [0.13, -0.13]}, "list_of_orders": [{"order": "the ground state's order (spins opposed in half of the Ru–Ru pairs at 6.31 Å and all at 6.69 Å)", "energy_meV_per_magnetic_atom": -17.7}, {"order": "spins opposed in none of the Ru–Ru pairs at 6.31 Å and all at 6.69 Å", "energy_meV_per_magnetic_atom": -14.1}, {"order": "spins opposed in half of the Ru–Ru pairs at 6.31 Å and none at 6.69 Å", "energy_meV_per_magnetic_atom": -12.1}, {"order": "spins opposed in all of the Ru–Ru pairs at 6.31 Å and all at 6.69 Å", "energy_meV_per_magnetic_atom": -10.0}, {"order": "parallel spins", "energy_meV_per_magnetic_atom": 0}]}, "ground_state": {"method": "r²SCAN+rVV10", "program": "dft", "energy_above_hull_meV_per_atom": 16}, "notes_on_the_results": {"notes": ["By their coarse meshes of k-points, the list's energies can be several meV off.", "Spins are opposed in half of the Ru–Ru pairs at 6.32 Å and in all at 6.65 Å. The spins form alternating (1 1 −1) layers, 5.0 Å apart. With its spins parallel, the net moment is 2.00 μB per formula unit, which counts the spin outside the spheres too.", "This is the lowest state found from 11 collinear starts. The list's distances and energies, per Ru, are from rougher runs with fewer k-points, on the structure relaxed from parallel spins. With the two compared states relaxed and with the full k-points, this state lies 17.5 meV per Ru below parallel spins. The list leaves out further states, from +5.0 up.", "The ground state leaves out spin–orbit coupling, which is strong on Ru, and can change or remove the moments, and with them the order and any gap."]}}